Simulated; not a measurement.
{"formula": "Ba2MnSi2O7", "space_group": "C2/c", "property": "magnetocrystalline anisotropy and orbital moments", "method": {"name": "r²SCAN with spin–orbit coupling, in the projected form, by second variation", "program": "dft", "known_error": "On insulators with first-row d³ or high-spin d⁵ ions in our tests, it missed the measured anisotropy by up to 0.35 meV per magnetic atom. On eight of those in the DFT code, second variation missed by up to 0.13 meV, which was half of that crystal's measured value, and gave the wrong sign for one with a tiny anisotropy. r²SCAN has no unique form for spins that can tilt. On 60 random magnets with small cells, in the DFT code but with older PAW data and coarser k-meshes, the spin–orbit part in its multicollinear form, which we trust less, differed from the projected form's by a median of 21%, and had the other sign for 6. In the projected form, second variation came within 10% of self-consistent runs for 56 of the 58 of those that had both."}, "notes": ["These values belong to the calculated collinear order, which may well not be the real one, and another order would have others.", "The anisotropy is for 0 K, and includes the dipolar energy.", "An element's sites are numbered as they come in the structure.", "The remaining notes are on the crystal's structure and ground state.", "In our tests on oxides of divalent Mn or Ni, the gap in r²SCAN with a U was mostly too narrow, by up to 1.8 eV.", "r²SCAN+U can choose the wrong magnetic order, or give one to a crystal that really has none."], "caution": "Some of these results are doubtful; see the notes after them.", "structure": {"cell": {"a": 8.539, "b": 10.72, "c": 8.626, "beta": 111.48}, "sites": [["Ba", "8f", 0.2255, 0.0419, 0.4739], ["Mn", "4e", 0, 0.7387, 0.25], ["Si", "8f", 0.113, 0.2848, 0.1398], ["O", "4e", 0, 0.3339, 0.25], ["O", "8f", 0.0269, 0.3558, 0.962], ["O", "8f", 0.1113, 0.1348, 0.1329], ["O", "8f", 0.2026, 0.153, 0.7633]], "relaxed_in": "r²SCAN+U (U = 1.7 eV on Mn)", "starting_structure": "a calculated one from the Open Quantum Materials Database"}, "values": {"anisotropy_constant_MJ_per_m3": 0.016, "anisotropy_energy_meV_per_magnetic_atom": 0.018, "easy_axis": "[1 0 −0.46]", "hard_axis": "[0.72 0 1]", "direction_is_clear_of_the_known_error": false}, "ground_state": {"method": "r²SCAN+U", "program": "dft", "energy_above_hull_meV_per_atom": 7, "magnetic_order": "antiferromagnetic"}, "notes_on_the_results": {"notes": ["In the calculated order, spins are opposed in all of the Mn–Mn pairs at 4.84 Å and in all at 6.69 Å. The real crystal's pattern can be another.", "Spin–orbit coupling is added to the collinear state by second variation. In r²SCAN the spin moments within atomic spheres are Mn ±4.01, O2 ±0.04, O4 ±0.04 μB. This calculation leaves out the U, so its moments and gap differ from the ground state's. Without spin–orbit coupling, and on a rough k-mesh, the gap is about 3.2 eV.", "The easiest direction comes out as [1 0 −0.46]. Spins along b cost 0.0179 meV per magnetic atom more, and along [0.72 0 1], the hardest, 0.0447. The barrier between the first two is K = 0.0156 MJ/m³. K is less than semilocal functionals usually miss by in an insulator, so which direction is easier isn't settled.", "In meV per magnetic atom, the energy along b less that along [1 0 −0.46] is made of +0.0173 from spin–orbit coupling in second variation and +0.0006 from the dipolar fields between the atoms (without a sample's shape). Half the change in each element's spin–orbit energy is Ba +0.0074, Mn +0.0169, Si −0.0012, O −0.0054. That splits what two elements cause together equally between them, and would add up to the first part if second order were exact.", "Orbital moments projected on orthogonalised (Löwdin) atomic orbitals are all under 0.002 μB.", "The dipolar part is summed over the spin density of the run without spin–orbit coupling. It leaves out each atom's field on itself, taking an atom to be all the points that lie nearest to it. With touching spheres as the atoms, it would be −0.0117 meV per magnetic atom, in place of +0.0006.", "In its projected form, r²SCAN sees the spin density only along the direction that is being tested, so a tilt of the spins away from that direction has no exchange field.", "The finest k-mesh has 240 points, with a smearing of 0.05 eV. The directions are compared by their free energies at that smearing. The PAW data and the cutoff, of 594 eV, are the defaults of the DFT code.", "The remaining notes are on the crystal's structure and ground state.", "The crystal lies 7 meV per atom above another structure of this formula, one from OQMD in space group P-42_1m."]}, "run_times": {"this_property": ["r²SCAN single point (24 atoms, 30 k-points, spin-polarised): 50 s on 4 vCPUs (Intel Xeon).", "NumPy and SciPy, dipolar sum over the spin density: 27 s on 4 vCPUs (Intel Xeon).", "r²SCAN single point with force-theorem magnetic anisotropy, continued from the converged state, 2 runs (24 atoms, 30 k-points, spin-polarised): 1.9 min and 5.6 min (240-point k-mesh for the non-self-consistent bands) on 4 vCPUs (Intel Xeon).", "Together these used 35 vCPU-minutes."]}}